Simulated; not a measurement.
{"material": "amorphous Sc₀.₅Ta₀.₅O₁.₇₁N₀.₁₉ on 4H-SiC", "family": "amorphous insulators on GaN and silicon carbide", "design": {"channel": "4H-SiC", "host": "Sc", "guest": "Ta", "share": 0.5, "nitrogen": 0.1}, "what": "one periodic stack of amorphous Sc₀.₅Ta₀.₅O₁.₇₁N₀.₁₉ and 4H-SiC(0001), with two interfaces", "formula": "Sc17Ta17C120H24N8O68Si120", "method": "Quenched from the melt with the learned potential PET-MAD, and partly relaxed in r²SCAN with the channel's inner planes held. The barriers use this stack's line-up, HSE06 edges for the channel, and dielectric-dependent PBE0 edges for the vibrating glass. The channel is two mirrored halves, whose backs are capped with hydrogen and face each other across a gap.", "check_against_measurements": {"summary": "Barriers for holes were compared with 18 photoemission values from three groups, mostly of simple oxides on GaN. A change of insulator within one group's values was 0.63 eV off, against 1.03 eV for predicting no change, but among the metal oxides alone it was hardly better than predicting no change. Barriers for electrons failed the same check (1.6 eV off, no better than no change), and oxynitrides, the interface's own dipole and the other properties are unchecked.", "properties": {"barrier for holes": {"bar": "missed, with an error in a change of 0.63 eV, where 0.5 was allowed and predicting no change gives 1.03", "least_change_taken_as_resolved": "0.65 eV"}}, "failed": {"barrier for electrons": "an error in a change of 1.63 eV, against a bar of 0.50 and 1.60 for predicting no change"}}, "known_limit": "Against 12 measured cases on GaN and SiC, ten of this method's conduction edges were within about 0.8 eV, as often high as low. MgO's was about 3 eV too low, and that of an oxide of Al and Ti 1.5 eV too high. So a change in the barrier for electrons between insulators was no better than predicting none.", "caveats": ["By our own rule, a cell is partly crystallised if its cations' strongest Bragg peak is over half a perfect crystal's. Glassy ones have 0.15 to 0.4 of it, and some lie between.", "The hybrid's gaps of these glasses can miss those of real films by about 2 eV either way. Silica's is 9.9 eV against a measured 8.9 (Afanas'ev and Stesmans, 2000), and MgO's barriers on GaN are 2.3 eV for holes and 0.1 for electrons, against a measured 1.2 and 2.8 (Supardan and colleagues, 2019)."], "quench_ps": 14.1, "partly_crystallised": false, "strongest_bragg_peak_of_the_cations": 0.362, "barriers_ev": {"electrons": 0.19, "holes": 1.698}, "r2scan_gap_at_one_k_point_ev": 2.308, "largest_force_left_ev_angstrom": 0.067, "structure_from_learned_potential": {"lattice_angstrom": [[9.228, 5.328, 0.0], [-9.228, 5.328, 0.0], [0.0, 0.0, 43.551]], "sites_fractional": [["Si", 0.9958, 0.5048, 0.6295], ["Si", 0.1687, 0.8372, 0.6303], ["Si", 0.9959, 0.0016, 0.6285], ["Si", 0.1635, 0.3338, 0.6288], ["Si", 0.3309, 0.6715, 0.6305], ["Si", 0.3266, 0.1681, 0.6303], ["Si", 0.4975, 0.5027, 0.6305], ["Si", 0.6642, 0.8359, 0.6275], ["Si", 0.4971, 0.0014, 0.6286], ["Si", 0.6664, 0.3328, 0.6302], ["Si", 0.8291, 0.6644, 0.6296], ["Si", 0.829, 0.1623, 0.6294], ["C", 0.1647, 0.6691, 0.6155], ["C", 0.3315, 0.0042, 0.615], ["C", 0.1627, 0.1677, 0.6144], ["C", 0.3297, 0.5021, 0.6158], ["C", 0.4969, 0.8343, 0.6143], ["C", 0.497, 0.3336, 0.6167], ["C", 0.6647, 0.668, 0.615], ["C", 0.8312, 0.0002, 0.6139], ["C", 0.6654, 0.1659, 0.6152], ["C", 0.8304, 0.5006, 0.6142], ["C", 0.9987, 0.8343, 0.6165], ["C", 0.996, 0.3345, 0.616], ["Si", 0.1664, 0.6671, 0.5718], ["Si", 0.333, 0.001, 0.5716], ["Si", 0.1662, 0.1669, 0.5712], ["Si", 0.3327, 0.5005, 0.572], ["Si", 0.4991, 0.8332, 0.5712], ["Si", 0.4994, 0.3332, 0.5723], ["Si", 0.6663, 0.6665, 0.5716], ["Si", 0.833, 0.0002, 0.5709], ["Si", 0.6666, 0.1667, 0.5716], ["Si", 0.8329, 0.5001, 0.5714], ["Si", 0.9999, 0.8333, 0.5721], ["Si", 0.9991, 0.3337, 0.5718], ["C", 0.1667, 0.5, 0.5571], ["C", 0.3333, 0.8333, 0.5571], ["C", 0.1667, 1.0, 0.5571], ["C", 0.3333, 0.3333, 0.5571], ["C", 0.5, 0.6667, 0.5571], ["C", 0.5, 0.1667, 0.5571], ["C", 0.6667, 0.5, 0.5571], ["C", 0.8333, 0.8333, 0.5571], ["C", 0.6667, 1.0, 0.5571], ["C", 0.8333, 0.3333, 0.5571], ["C", 0.0, 0.6667, 0.5571], ["C", 0.0, 0.1667, 0.5571], ["Si", 0.1667, 0.5, 0.5136], ["Si", 0.3333, 0.8333, 0.5136], ["Si", 0.1667, 1.0, 0.5136], ["Si", 0.3333, 0.3333, 0.5136], ["Si", 0.5, 0.6667, 0.5136], ["Si", 0.5, 0.1667, 0.5136], ["Si", 0.6667, 0.5, 0.5136], ["Si", 0.8333, 0.8333, 0.5136], ["Si", 0.6667, 1.0, 0.5136], ["Si", 0.8333, 0.3333, 0.5136], ["Si", 0.0, 0.6667, 0.5136], ["Si", 0.0, 0.1667, 0.5136], ["C", 0.1667, 0.6667, 0.4991], ["C", 0.3333, 0.0, 0.4991], ["C", 0.1667, 0.1667, 0.4991], ["C", 0.3333, 0.5, 0.4991], ["C", 0.5, 0.8333, 0.4991], ["C", 0.5, 0.3333, 0.4991], ["C", 0.6667, 0.6667, 0.4991], ["C", 0.8333, 0.0, 0.4991], ["C", 0.6667, 0.1667, 0.4991], ["C", 0.8333, 0.5, 0.4991], ["C", 0.0, 0.8333, 0.4991], ["C", 0.0, 0.3333, 0.4991], ["Si", 0.1667, 0.6667, 0.4558], ["Si", 0.3333, 0.0, 0.4558], ["Si", 0.1667, 0.1667, 0.4558], ["Si", 0.3333, 0.5, 0.4558], ["Si", 0.5, 0.8333, 0.4558], ["Si", 0.5, 0.3333, 0.4558], ["Si", 0.6667, 0.6667, 0.4558], ["Si", 0.8333, 0.0, 0.4558], ["Si", 0.6667, 0.1667, 0.4558], ["Si", 0.8333, 0.5, 0.4558], ["Si", 0.0, 0.8333, 0.4558], ["Si", 0.0, 0.3333, 0.4558], ["C", 1.0, 0.5, 0.4415], ["C", 0.1667, 0.8333, 0.4415], ["C", 0.0, 0.0, 0.4415], ["C", 0.1667, 0.3333, 0.4415], ["C", 0.3333, 0.6667, 0.4415], ["C", 0.3333, 0.1667, 0.4415], ["C", 0.5, 0.5, 0.4415], ["C", 0.6667, 0.8333, 0.4415], ["C", 0.5, 1.0, 0.4415], ["C", 0.6667, 0.3333, 0.4415], ["C", 0.8333, 0.6667, 0.4415], ["C", 0.8333, 0.1667, 0.4415], ["Si", 1.0, 0.5, 0.398], ["Si", 0.1667, 0.8333, 0.398], ["Si", 0.0, 0.0, 0.398], ["Si", 0.1667, 0.3333, 0.398], ["Si", 0.3333, 0.6667, 0.398], ["Si", 0.3333, 0.1667, 0.398], ["Si", 0.5, 0.5, 0.398], ["Si", 0.6667, 0.8333, 0.398], ["Si", 0.5, 1.0, 0.398], ["Si", 0.6667, 0.3333, 0.398], ["Si", 0.8333, 0.6667, 0.398], ["Si", 0.8333, 0.1667, 0.398], ["C", 0.1667, 0.6667, 0.3835], ["C", 0.3333, 0.0, 0.3835], ["C", 0.1667, 0.1667, 0.3835], ["C", 0.3333, 0.5, 0.3835], ["C", 0.5, 0.8333, 0.3835], ["C", 0.5, 0.3333, 0.3835], ["C", 0.6667, 0.6667, 0.3835], ["C", 0.8333, 0.0, 0.3835], ["C", 0.6667, 0.1667, 0.3835], ["C", 0.8333, 0.5, 0.3835], ["C", 0.0, 0.8333, 0.3835], ["C", 0.0, 0.3333, 0.3835], ["H", 0.1667, 0.6667, 0.3589], ["H", 0.3333, 0.0, 0.3589], ["H", 0.1667, 0.1667, 0.3589], ["H", 0.3333, 0.5, 0.3589], ["H", 0.5, 0.8333, 0.3589], ["H", 0.5, 0.3333, 0.3589], ["H", 0.6667, 0.6667, 0.3589], ["H", 0.8333, 0.0, 0.3589], ["H", 0.6667, 0.1667, 0.3589], ["H", 0.8333, 0.5, 0.3589], ["H", 0.0, 0.8333, 0.3589], ["H", 0.0, 0.3333, 0.3589], ["Si", 0.0008, 0.5057, 0.9988], ["Si", 0.167, 0.8351, 0.9985], ["Si", 0.0025, 0.0106, 0.9981], ["Si", 0.1699, 0.3385, 0.0007], ["Si", 0.3361, 0.6725, 0.9994], ["Si", 0.335, 0.1728, 0.0002], ["Si", 0.4995, 0.5028, 0.9999], ["Si", 0.6695, 0.8392, 0.9999], ["Si", 0.5028, 0.0046, 0.0006], ["Si", 0.6693, 0.3384, 0.0007], ["Si", 0.835, 0.6707, 0.9987], ["Si", 0.8358, 0.1708, 0.0006], ["C", 0.1687, 0.6705, 0.0141], ["C", 0.3344, 0.0034, 0.0134], ["C", 0.1693, 0.1719, 0.0147], ["C", 0.335, 0.505, 0.0143], ["C", 0.5024, 0.8382, 0.0145], ["C", 0.5019, 0.3382, 0.0147], ["C", 0.6669, 0.6698, 0.0133], ["C", 0.8348, 0.0041, 0.0145], ["C", 0.6688, 0.1703, 0.0145], ["C", 0.8346, 0.5041, 0.0144], ["C", 0.0022, 0.8403, 0.0127], ["C", 0.0021, 0.3378, 0.0138], ["Si", 0.1668, 0.6673, 0.0574], ["Si", 0.333, 0.0001, 0.0574], ["Si", 0.1669, 0.1672, 0.0578], ["Si", 0.3335, 0.5009, 0.0578], ["Si", 0.5003, 0.8342, 0.0578], ["Si", 0.5003, 0.3345, 0.0579], ["Si", 0.6668, 0.667, 0.0573], ["Si", 0.8337, 0.0005, 0.0577], ["Si", 0.6671, 0.1671, 0.058], ["Si", 0.8337, 0.501, 0.0576], ["Si", 0.0005, 0.8347, 0.0568], ["Si", 0.0004, 0.3343, 0.0576], ["C", 0.1667, 0.5, 0.0721], ["C", 0.3333, 0.8333, 0.0721], ["C", 0.1667, 1.0, 0.0721], ["C", 0.3333, 0.3333, 0.0721], ["C", 0.5, 0.6667, 0.0721], ["C", 0.5, 0.1667, 0.0721], ["C", 0.6667, 0.5, 0.0721], ["C", 0.8333, 0.8333, 0.0721], ["C", 0.6667, 1.0, 0.0721], ["C", 0.8333, 0.3333, 0.0721], ["C", 0.0, 0.6667, 0.0721], ["C", 0.0, 0.1667, 0.0721], ["Si", 0.1667, 0.5, 0.1156], ["Si", 0.3333, 0.8333, 0.1156], ["Si", 0.1667, 1.0, 0.1156], ["Si", 0.3333, 0.3333, 0.1156], ["Si", 0.5, 0.6667, 0.1156], ["Si", 0.5, 0.1667, 0.1156], ["Si", 0.6667, 0.5, 0.1156], ["Si", 0.8333, 0.8333, 0.1156], ["Si", 0.6667, 1.0, 0.1156], ["Si", 0.8333, 0.3333, 0.1156], ["Si", 0.0, 0.6667, 0.1156], ["Si", 0.0, 0.1667, 0.1156], ["C", 0.1667, 0.6667, 0.1301], ["C", 0.3333, 0.0, 0.1301], ["C", 0.1667, 0.1667, 0.1301], ["C", 0.3333, 0.5, 0.1301], ["C", 0.5, 0.8333, 0.1301], ["C", 0.5, 0.3333, 0.1301], ["C", 0.6667, 0.6667, 0.1301], ["C", 0.8333, 0.0, 0.1301], ["C", 0.6667, 0.1667, 0.1301], ["C", 0.8333, 0.5, 0.1301], ["C", 0.0, 0.8333, 0.1301], ["C", 0.0, 0.3333, 0.1301], ["Si", 0.1667, 0.6667, 0.1735], ["Si", 0.3333, 0.0, 0.1735], ["Si", 0.1667, 0.1667, 0.1735], ["Si", 0.3333, 0.5, 0.1735], ["Si", 0.5, 0.8333, 0.1735], ["Si", 0.5, 0.3333, 0.1735], ["Si", 0.6667, 0.6667, 0.1735], ["Si", 0.8333, 0.0, 0.1735], ["Si", 0.6667, 0.1667, 0.1735], ["Si", 0.8333, 0.5, 0.1735], ["Si", 0.0, 0.8333, 0.1735], ["Si", 0.0, 0.3333, 0.1735], ["C", 1.0, 0.5, 0.1878], ["C", 0.1667, 0.8333, 0.1878], ["C", 0.0, 0.0, 0.1878], ["C", 0.1667, 0.3333, 0.1878], ["C", 0.3333, 0.6667, 0.1878], ["C", 0.3333, 0.1667, 0.1878], ["C", 0.5, 0.5, 0.1878], ["C", 0.6667, 0.8333, 0.1878], ["C", 0.5, 1.0, 0.1878], ["C", 0.6667, 0.3333, 0.1878], ["C", 0.8333, 0.6667, 0.1878], ["C", 0.8333, 0.1667, 0.1878], ["Si", 1.0, 0.5, 0.2313], ["Si", 0.1667, 0.8333, 0.2313], ["Si", 0.0, 0.0, 0.2313], ["Si", 0.1667, 0.3333, 0.2313], ["Si", 0.3333, 0.6667, 0.2313], ["Si", 0.3333, 0.1667, 0.2313], ["Si", 0.5, 0.5, 0.2313], ["Si", 0.6667, 0.8333, 0.2313], ["Si", 0.5, 1.0, 0.2313], ["Si", 0.6667, 0.3333, 0.2313], ["Si", 0.8333, 0.6667, 0.2313], ["Si", 0.8333, 0.1667, 0.2313], ["C", 0.1667, 0.6667, 0.2457], ["C", 0.3333, 0.0, 0.2457], ["C", 0.1667, 0.1667, 0.2457], ["C", 0.3333, 0.5, 0.2457], ["C", 0.5, 0.8333, 0.2457], ["C", 0.5, 0.3333, 0.2457], ["C", 0.6667, 0.6667, 0.2457], ["C", 0.8333, 0.0, 0.2457], ["C", 0.6667, 0.1667, 0.2457], ["C", 0.8333, 0.5, 0.2457], ["C", 0.0, 0.8333, 0.2457], ["C", 0.0, 0.3333, 0.2457], ["H", 0.1667, 0.6667, 0.2703], ["H", 0.3333, 0.0, 0.2703], ["H", 0.1667, 0.1667, 0.2703], ["H", 0.3333, 0.5, 0.2703], ["H", 0.5, 0.8333, 0.2703], ["H", 0.5, 0.3333, 0.2703], ["H", 0.6667, 0.6667, 0.2703], ["H", 0.8333, 0.0, 0.2703], ["H", 0.6667, 0.1667, 0.2703], ["H", 0.8333, 0.5, 0.2703], ["H", 0.0, 0.8333, 0.2703], ["H", 0.0, 0.3333, 0.2703], ["O", 0.5885, 0.654, 0.8338], ["O", 0.5054, 0.0932, 0.8448], ["Ta", 0.7893, 0.4942, 0.6952], ["O", 0.1779, 0.6858, 0.9013], ["Ta", 0.7361, 0.8274, 0.8102], ["N", 0.0056, 0.3146, 0.7881], ["O", 0.6553, 0.3207, 0.9634], ["O", 0.8747, 0.6741, 0.7287], ["O", 0.8912, 0.4119, 0.7238], ["O", 0.2605, 0.2034, 0.7307], ["O", 0.3089, 0.4317, 0.8511], ["Ta", 0.1362, 0.3403, 0.8229], ["O", 0.5981, 0.7463, 0.7765], ["N", 0.9842, 0.818, 0.898], ["Ta", 0.8408, 0.3412, 0.8887], ["O", 0.4284, 0.2764, 0.8335], ["O", 0.8243, 0.6505, 0.6672], ["Ta", 0.2385, 0.5593, 0.8784], ["N", 0.6876, 0.344, 0.6687], ["Sc", 0.6075, 0.2597, 0.8138], ["O", 0.0057, 0.0482, 0.9619], ["O", 0.7005, 0.7775, 0.7165], ["Sc", 0.2617, 0.0657, 0.8093], ["O", 0.1844, 0.5508, 0.748], ["O", 0.5294, 0.4398, 0.7801], ["O", 0.2903, 0.1625, 0.6679], ["Sc", 0.4457, 0.8946, 0.8273], ["O", 0.4485, 0.0674, 0.722], ["N", 0.041, 0.6488, 0.7802], ["Sc", 0.397, 0.155, 0.8721], ["O", 0.0495, 0.2503, 0.7204], ["Sc", 0.816, 0.1398, 0.8167], ["Ta", 0.8176, 0.6842, 0.8777], ["O", 0.6852, 0.4837, 0.8333], ["Sc", 0.5555, 0.0097, 0.7537], ["O", 0.342, 0.5113, 0.9103], ["O", 0.004, 0.1769, 0.8453], ["O", 0.6304, 0.4378, 0.7236], ["Ta", 0.5046, 0.187, 0.9363], ["O", 0.4394, 0.1458, 0.7812], ["Ta", 0.3405, 0.3389, 0.9316], ["O", 0.0971, 0.478, 0.8471], ["Ta", 0.8055, 0.9613, 0.7001], ["O", 0.1078, 0.9741, 0.7755], ["O", 0.4818, 0.4971, 0.9615], ["Ta", 0.1464, 0.1639, 0.6956], ["O", 0.1876, 0.0377, 0.8587], ["O", 0.8002, 0.4109, 0.7863], ["O", 0.4474, 0.565, 0.7338], ["Sc", 0.0046, 0.0191, 0.8774], ["O", 0.3329, 0.5241, 0.797], ["O", 0.8409, 0.1722, 0.9621], ["O", 0.9676, 0.6673, 0.8461], ["Ta", 0.9878, 0.4573, 0.7633], ["Sc", 0.46, 0.2609, 0.744], ["Sc", 0.6798, 0.0042, 0.9317], ["O", 0.4159, 0.8354, 0.7812], ["O", 0.872, 0.0092, 0.7902], ["Sc", 0.1511, 0.8216, 0.8665], ["O", 0.1699, 0.8236, 0.9606], ["O", 0.4353, 0.8063, 0.7226], ["O", 0.3538, 0.6863, 0.962], ["Ta", 0.033, 0.7927, 0.7541], ["O", 0.5131, 0.8395, 0.9133], ["O", 0.6674, 0.129, 0.789], ["Sc", 0.4962, 0.6701, 0.6927], ["O", 0.1826, 0.8324, 0.7268], ["Ta", 0.8641, 0.59, 0.8091], ["O", 0.8656, 0.0493, 0.9084], ["Sc", 0.3349, 0.8298, 0.9329], ["O", 0.1499, 0.3189, 0.6675], ["O", 0.2069, 0.2322, 0.7992], ["O", 0.8403, 0.516, 0.8976], ["O", 0.3756, 0.018, 0.9087], ["Sc", 0.9846, 0.6608, 0.9357], ["O", 0.486, 0.9939, 0.6659], ["O", 0.6673, 0.8496, 0.6654], ["O", 0.6686, 0.8462, 0.9621], ["Sc", 0.9702, 0.3314, 0.6898], ["O", 0.1924, 0.8481, 0.6675], ["Sc", 0.5323, 0.679, 0.9321], ["O", 0.1738, 0.3376, 0.9621], ["O", 0.7328, 0.0451, 0.7256], ["O", 0.6628, 0.9378, 0.8304], ["O", 0.9975, 0.5146, 0.9619], ["O", 0.8528, 0.8467, 0.8492], ["Ta", 0.3803, 0.6539, 0.7625], ["O", 0.5071, 0.0123, 0.9615], ["O", 0.9898, 0.5069, 0.6675], ["O", 0.2488, 0.8791, 0.8259], ["Ta", 0.0049, 0.2061, 0.9337], ["O", 0.8405, 0.67, 0.9617], ["N", 0.8312, 0.7224, 0.787], ["Ta", 0.4709, 0.4672, 0.8198], ["O", 0.6666, 0.6651, 0.9015], ["O", 0.988, 0.0122, 0.6668], ["Sc", 0.6671, 0.621, 0.7494], ["O", 0.1614, 0.1998, 0.9101], ["O", 0.4946, 0.5188, 0.6673], ["Sc", 0.0539, 0.1366, 0.7636], ["O", 0.9858, 0.9957, 0.7221], ["N", 0.0123, 0.3577, 0.9054], ["O", 0.3412, 0.6922, 0.6682], ["N", 0.4748, 0.3108, 0.9079], ["O", 0.6827, 0.1923, 0.9112], ["N", 0.3512, 0.1942, 0.9607], ["Ta", 0.3463, 0.8922, 0.6977], ["O", 0.7974, 0.2847, 0.8474], ["O", 0.3604, 0.7222, 0.8573], ["O", 0.8347, 0.1477, 0.6675]]}, "structure_after_r2scan": {"lattice_angstrom": [[9.228, 5.328, 0.0], [-9.228, 5.328, 0.0], [0.0, 0.0, 43.551]], "sites_fractional": [["Si", 0.9961, 0.502, 0.6294], ["Si", 0.1691, 0.8347, 0.6303], ["Si", 0.9964, 0.999, 0.6284], ["Si", 0.1654, 0.3312, 0.6288], ["Si", 0.3319, 0.6692, 0.6303], ["Si", 0.3276, 0.1656, 0.6301], ["Si", 0.4983, 0.5004, 0.6302], ["Si", 0.6652, 0.8335, 0.6278], ["Si", 0.4979, 0.9988, 0.6286], ["Si", 0.6657, 0.3302, 0.6298], ["Si", 0.8297, 0.6614, 0.6297], ["Si", 0.8292, 0.1599, 0.6296], ["C", 0.1651, 0.6667, 0.6156], ["C", 0.3321, 0.0019, 0.6151], ["C", 0.1633, 0.1653, 0.6143], ["C", 0.3305, 0.5002, 0.6158], ["C", 0.4981, 0.8322, 0.6144], ["C", 0.497, 0.3317, 0.6164], ["C", 0.6657, 0.6662, 0.6151], ["C", 0.8316, 0.998, 0.614], ["C", 0.6657, 0.1638, 0.6151], ["C", 0.8309, 0.4984, 0.614], ["C", 0.9991, 0.8319, 0.6166], ["C", 0.9972, 0.3323, 0.6163], ["Si", 0.1664, 0.6667, 0.5719], ["Si", 0.3331, 0.0006, 0.5717], ["Si", 0.1663, 0.1664, 0.5712], ["Si", 0.3327, 0.5002, 0.5719], ["Si", 0.4994, 0.8328, 0.5713], ["Si", 0.4994, 0.3328, 0.5722], ["Si", 0.6666, 0.6662, 0.5717], ["Si", 0.8329, 0.9997, 0.571], ["Si", 0.6666, 0.1661, 0.5717], ["Si", 0.8329, 0.4998, 0.5713], ["Si", 0.9999, 0.8328, 0.5721], ["Si", 0.9992, 0.3332, 0.5719], ["C", 0.1667, 0.5, 0.5571], ["C", 0.3333, 0.8333, 0.5571], ["C", 0.1667, 1.0, 0.5571], ["C", 0.3333, 0.3333, 0.5571], ["C", 0.5, 0.6667, 0.5571], ["C", 0.5, 0.1667, 0.5571], ["C", 0.6667, 0.5, 0.5571], ["C", 0.8333, 0.8333, 0.5571], ["C", 0.6667, 1.0, 0.5571], ["C", 0.8333, 0.3333, 0.5571], ["C", 0.0, 0.6667, 0.5571], ["C", 0.0, 0.1667, 0.5571], ["Si", 0.1667, 0.5, 0.5136], ["Si", 0.3333, 0.8333, 0.5136], ["Si", 0.1667, 1.0, 0.5136], ["Si", 0.3333, 0.3333, 0.5136], ["Si", 0.5, 0.6667, 0.5136], ["Si", 0.5, 0.1667, 0.5136], ["Si", 0.6667, 0.5, 0.5136], ["Si", 0.8333, 0.8333, 0.5136], ["Si", 0.6667, 1.0, 0.5136], ["Si", 0.8333, 0.3333, 0.5136], ["Si", 0.0, 0.6667, 0.5136], ["Si", 0.0, 0.1667, 0.5136], ["C", 0.1667, 0.6667, 0.4991], ["C", 0.3333, 0.0, 0.4991], ["C", 0.1667, 0.1667, 0.4991], ["C", 0.3333, 0.5, 0.4991], ["C", 0.5, 0.8333, 0.4991], ["C", 0.5, 0.3333, 0.4991], ["C", 0.6667, 0.6667, 0.4991], ["C", 0.8333, 0.0, 0.4991], ["C", 0.6667, 0.1667, 0.4991], ["C", 0.8333, 0.5, 0.4991], ["C", 0.0, 0.8333, 0.4991], ["C", 0.0, 0.3333, 0.4991], ["Si", 0.1667, 0.6667, 0.4558], ["Si", 0.3333, 0.0, 0.4558], ["Si", 0.1667, 0.1667, 0.4558], ["Si", 0.3333, 0.5, 0.4558], ["Si", 0.5, 0.8333, 0.4558], ["Si", 0.5, 0.3333, 0.4558], ["Si", 0.6667, 0.6667, 0.4558], ["Si", 0.8333, 0.0, 0.4558], ["Si", 0.6667, 0.1667, 0.4558], ["Si", 0.8333, 0.5, 0.4558], ["Si", 0.0, 0.8333, 0.4558], ["Si", 0.0, 0.3333, 0.4558], ["C", 1.0, 0.5, 0.4415], ["C", 0.1667, 0.8333, 0.4415], ["C", 0.0, 0.0, 0.4415], ["C", 0.1667, 0.3333, 0.4415], ["C", 0.3333, 0.6667, 0.4415], ["C", 0.3333, 0.1667, 0.4415], ["C", 0.5, 0.5, 0.4415], ["C", 0.6667, 0.8333, 0.4415], ["C", 0.5, 1.0, 0.4415], ["C", 0.6667, 0.3333, 0.4415], ["C", 0.8333, 0.6667, 0.4415], ["C", 0.8333, 0.1667, 0.4415], ["Si", 1.0, 0.5, 0.398], ["Si", 0.1667, 0.8333, 0.398], ["Si", 0.0, 0.0, 0.398], ["Si", 0.1667, 0.3333, 0.398], ["Si", 0.3333, 0.6667, 0.398], ["Si", 0.3333, 0.1667, 0.398], ["Si", 0.5, 0.5, 0.398], ["Si", 0.6667, 0.8333, 0.398], ["Si", 0.5, 1.0, 0.398], ["Si", 0.6667, 0.3333, 0.398], ["Si", 0.8333, 0.6667, 0.398], ["Si", 0.8333, 0.1667, 0.398], ["C", 0.1667, 0.6667, 0.3835], ["C", 0.3333, 0.0, 0.3835], ["C", 0.1667, 0.1667, 0.3835], ["C", 0.3333, 0.5, 0.3835], ["C", 0.5, 0.8333, 0.3835], ["C", 0.5, 0.3333, 0.3835], ["C", 0.6667, 0.6667, 0.3835], ["C", 0.8333, 0.0, 0.3835], ["C", 0.6667, 0.1667, 0.3835], ["C", 0.8333, 0.5, 0.3835], ["C", 0.0, 0.8333, 0.3835], ["C", 0.0, 0.3333, 0.3835], ["H", 0.1667, 0.6667, 0.3589], ["H", 0.3333, 0.0, 0.3589], ["H", 0.1667, 0.1667, 0.3589], ["H", 0.3333, 0.5, 0.3589], ["H", 0.5, 0.8333, 0.3589], ["H", 0.5, 0.3333, 0.3589], ["H", 0.6667, 0.6667, 0.3589], ["H", 0.8333, 0.0, 0.3589], ["H", 0.6667, 0.1667, 0.3589], ["H", 0.8333, 0.5, 0.3589], ["H", 0.0, 0.8333, 0.3589], ["H", 0.0, 0.3333, 0.3589], ["Si", 0.0008, 0.5014, 0.999], ["Si", 0.1667, 0.8307, 0.9986], ["Si", 0.0023, 0.0055, 0.9987], ["Si", 0.1697, 0.3344, 0.0006], ["Si", 0.3359, 0.6682, 0.9995], ["Si", 0.3354, 0.1687, 0.0005], ["Si", 0.4992, 0.4985, 0.0001], ["Si", 0.6693, 0.8353, 0.0001], ["Si", 0.5027, 0.0005, 0.0008], ["Si", 0.6692, 0.3345, 0.0008], ["Si", 0.8347, 0.6668, 0.999], ["Si", 0.8358, 0.167, 0.0007], ["C", 0.1685, 0.6668, 0.0141], ["C", 0.3341, 0.9996, 0.0133], ["C", 0.1694, 0.1683, 0.0146], ["C", 0.3345, 0.5011, 0.0142], ["C", 0.5022, 0.8347, 0.0145], ["C", 0.5022, 0.3349, 0.0147], ["C", 0.6667, 0.6663, 0.0133], ["C", 0.8346, 0.0006, 0.0146], ["C", 0.669, 0.167, 0.0145], ["C", 0.8344, 0.5006, 0.0145], ["C", 0.0021, 0.8364, 0.0128], ["C", 0.0021, 0.3343, 0.0137], ["Si", 0.1668, 0.6666, 0.0573], ["Si", 0.3329, 0.9994, 0.0574], ["Si", 0.167, 0.1667, 0.0578], ["Si", 0.3333, 0.5001, 0.0577], ["Si", 0.5002, 0.8336, 0.0578], ["Si", 0.5004, 0.3339, 0.0579], ["Si", 0.6666, 0.6663, 0.0573], ["Si", 0.8335, 0.9999, 0.0577], ["Si", 0.6672, 0.1664, 0.0579], ["Si", 0.8335, 0.5002, 0.0576], ["Si", 0.0005, 0.834, 0.0569], ["Si", 0.0004, 0.3336, 0.0575], ["C", 0.1667, 0.5, 0.0721], ["C", 0.3333, 0.8333, 0.0721], ["C", 0.1667, 1.0, 0.0721], ["C", 0.3333, 0.3333, 0.0721], ["C", 0.5, 0.6667, 0.0721], ["C", 0.5, 0.1667, 0.0721], ["C", 0.6667, 0.5, 0.0721], ["C", 0.8333, 0.8333, 0.0721], ["C", 0.6667, 1.0, 0.0721], ["C", 0.8333, 0.3333, 0.0721], ["C", 0.0, 0.6667, 0.0721], ["C", 0.0, 0.1667, 0.0721], ["Si", 0.1667, 0.5, 0.1156], ["Si", 0.3333, 0.8333, 0.1156], ["Si", 0.1667, 1.0, 0.1156], ["Si", 0.3333, 0.3333, 0.1156], ["Si", 0.5, 0.6667, 0.1156], ["Si", 0.5, 0.1667, 0.1156], ["Si", 0.6667, 0.5, 0.1156], ["Si", 0.8333, 0.8333, 0.1156], ["Si", 0.6667, 1.0, 0.1156], ["Si", 0.8333, 0.3333, 0.1156], ["Si", 0.0, 0.6667, 0.1156], ["Si", 0.0, 0.1667, 0.1156], ["C", 0.1667, 0.6667, 0.1301], ["C", 0.3333, 0.0, 0.1301], ["C", 0.1667, 0.1667, 0.1301], ["C", 0.3333, 0.5, 0.1301], ["C", 0.5, 0.8333, 0.1301], ["C", 0.5, 0.3333, 0.1301], ["C", 0.6667, 0.6667, 0.1301], ["C", 0.8333, 0.0, 0.1301], ["C", 0.6667, 0.1667, 0.1301], ["C", 0.8333, 0.5, 0.1301], ["C", 0.0, 0.8333, 0.1301], ["C", 0.0, 0.3333, 0.1301], ["Si", 0.1667, 0.6667, 0.1735], ["Si", 0.3333, 0.0, 0.1735], ["Si", 0.1667, 0.1667, 0.1735], ["Si", 0.3333, 0.5, 0.1735], ["Si", 0.5, 0.8333, 0.1735], ["Si", 0.5, 0.3333, 0.1735], ["Si", 0.6667, 0.6667, 0.1735], ["Si", 0.8333, 0.0, 0.1735], ["Si", 0.6667, 0.1667, 0.1735], ["Si", 0.8333, 0.5, 0.1735], ["Si", 0.0, 0.8333, 0.1735], ["Si", 0.0, 0.3333, 0.1735], ["C", 1.0, 0.5, 0.1878], ["C", 0.1667, 0.8333, 0.1878], ["C", 0.0, 0.0, 0.1878], ["C", 0.1667, 0.3333, 0.1878], ["C", 0.3333, 0.6667, 0.1878], ["C", 0.3333, 0.1667, 0.1878], ["C", 0.5, 0.5, 0.1878], ["C", 0.6667, 0.8333, 0.1878], ["C", 0.5, 1.0, 0.1878], ["C", 0.6667, 0.3333, 0.1878], ["C", 0.8333, 0.6667, 0.1878], ["C", 0.8333, 0.1667, 0.1878], ["Si", 1.0, 0.5, 0.2313], ["Si", 0.1667, 0.8333, 0.2313], ["Si", 0.0, 0.0, 0.2313], ["Si", 0.1667, 0.3333, 0.2313], ["Si", 0.3333, 0.6667, 0.2313], ["Si", 0.3333, 0.1667, 0.2313], ["Si", 0.5, 0.5, 0.2313], ["Si", 0.6667, 0.8333, 0.2313], ["Si", 0.5, 1.0, 0.2313], ["Si", 0.6667, 0.3333, 0.2313], ["Si", 0.8333, 0.6667, 0.2313], ["Si", 0.8333, 0.1667, 0.2313], ["C", 0.1667, 0.6667, 0.2457], ["C", 0.3333, 0.0, 0.2457], ["C", 0.1667, 0.1667, 0.2457], ["C", 0.3333, 0.5, 0.2457], ["C", 0.5, 0.8333, 0.2457], ["C", 0.5, 0.3333, 0.2457], ["C", 0.6667, 0.6667, 0.2457], ["C", 0.8333, 0.0, 0.2457], ["C", 0.6667, 0.1667, 0.2457], ["C", 0.8333, 0.5, 0.2457], ["C", 0.0, 0.8333, 0.2457], ["C", 0.0, 0.3333, 0.2457], ["H", 0.1667, 0.6667, 0.2703], ["H", 0.3333, 0.0, 0.2703], ["H", 0.1667, 0.1667, 0.2703], ["H", 0.3333, 0.5, 0.2703], ["H", 0.5, 0.8333, 0.2703], ["H", 0.5, 0.3333, 0.2703], ["H", 0.6667, 0.6667, 0.2703], ["H", 0.8333, 0.0, 0.2703], ["H", 0.6667, 0.1667, 0.2703], ["H", 0.8333, 0.5, 0.2703], ["H", 0.0, 0.8333, 0.2703], ["H", 0.0, 0.3333, 0.2703], ["O", 0.6001, 0.6305, 0.8349], ["O", 0.5064, 0.0738, 0.8455], ["Ta", 0.7937, 0.4846, 0.6942], ["O", 0.1826, 0.6751, 0.9002], ["Ta", 0.7407, 0.8085, 0.8105], ["N", 0.009, 0.2942, 0.7883], ["O", 0.6565, 0.3155, 0.9633], ["O", 0.8789, 0.6634, 0.7289], ["O", 0.8946, 0.399, 0.7229], ["O", 0.2616, 0.191, 0.7311], ["O", 0.3146, 0.412, 0.8507], ["Ta", 0.1412, 0.3215, 0.8233], ["O", 0.5998, 0.7239, 0.7776], ["N", 0.9852, 0.8043, 0.8981], ["Ta", 0.8402, 0.3285, 0.8886], ["O", 0.4294, 0.2541, 0.8322], ["O", 0.8252, 0.6438, 0.6673], ["Ta", 0.2425, 0.547, 0.8784], ["N", 0.6847, 0.3371, 0.6683], ["Sc", 0.6104, 0.2372, 0.8136], ["O", 0.0053, 0.0381, 0.9622], ["O", 0.7057, 0.7672, 0.7167], ["Sc", 0.2652, 0.0467, 0.8086], ["O", 0.187, 0.5295, 0.7479], ["O", 0.5277, 0.4181, 0.7789], ["O", 0.2935, 0.1586, 0.6678], ["Sc", 0.4516, 0.8783, 0.8274], ["O", 0.4443, 0.0487, 0.7214], ["N", 0.0431, 0.6234, 0.7805], ["Sc", 0.397, 0.1387, 0.8721], ["O", 0.049, 0.2392, 0.7201], ["Sc", 0.8196, 0.1203, 0.8175], ["Ta", 0.817, 0.6714, 0.8782], ["O", 0.6838, 0.453, 0.8313], ["Sc", 0.5474, 0.9914, 0.7543], ["O", 0.3448, 0.5013, 0.9103], ["O", 0.0066, 0.1596, 0.8457], ["O", 0.6364, 0.4247, 0.7237], ["Ta", 0.5064, 0.1799, 0.9366], ["O", 0.4438, 0.1239, 0.7799], ["Ta", 0.3415, 0.328, 0.9318], ["O", 0.1031, 0.4615, 0.8468], ["Ta", 0.8077, 0.9521, 0.7007], ["O", 0.111, 0.9535, 0.7748], ["O", 0.4816, 0.4895, 0.9616], ["Ta", 0.1486, 0.156, 0.6956], ["O", 0.189, 0.0192, 0.8583], ["O", 0.8025, 0.3852, 0.7854], ["O", 0.4538, 0.5529, 0.7333], ["Sc", 0.0084, 0.0053, 0.8779], ["O", 0.3361, 0.5024, 0.7967], ["O", 0.8413, 0.1647, 0.9621], ["O", 0.9649, 0.6488, 0.8465], ["Ta", 0.9881, 0.433, 0.7626], ["Sc", 0.462, 0.2446, 0.7429], ["Sc", 0.6794, 0.9953, 0.9317], ["O", 0.416, 0.8135, 0.7815], ["O", 0.877, 0.9883, 0.7908], ["Sc", 0.1501, 0.8042, 0.8655], ["O", 0.1686, 0.8166, 0.9606], ["O", 0.4369, 0.7913, 0.723], ["O", 0.3532, 0.679, 0.9622], ["Ta", 0.0378, 0.7706, 0.7547], ["O", 0.5128, 0.83, 0.9135], ["O", 0.6647, 0.1, 0.7904], ["Sc", 0.5013, 0.6647, 0.693], ["O", 0.1847, 0.807, 0.727], ["Ta", 0.8681, 0.5658, 0.809], ["O", 0.866, 0.0358, 0.9087], ["Sc", 0.3341, 0.8205, 0.9332], ["O", 0.1551, 0.3157, 0.6675], ["O", 0.2054, 0.208, 0.7996], ["O", 0.8385, 0.5028, 0.8976], ["O", 0.3786, 0.009, 0.9092], ["Sc", 0.9821, 0.6521, 0.9365], ["O", 0.488, 0.9876, 0.6659], ["O", 0.6684, 0.844, 0.6658], ["O", 0.6678, 0.8397, 0.9623], ["Sc", 0.9795, 0.3272, 0.689], ["O", 0.1923, 0.8429, 0.6677], ["Sc", 0.5339, 0.6706, 0.9327], ["O", 0.1739, 0.3291, 0.962], ["O", 0.7321, 0.0307, 0.7268], ["O", 0.6661, 0.9162, 0.8311], ["O", 0.9973, 0.5074, 0.9621], ["O", 0.8588, 0.8355, 0.8495], ["Ta", 0.3815, 0.6334, 0.7626], ["O", 0.5065, 0.0052, 0.9617], ["O", 0.9887, 0.5017, 0.6676], ["O", 0.2516, 0.8602, 0.8255], ["Ta", 0.0042, 0.1917, 0.9342], ["O", 0.8397, 0.6639, 0.962], ["N", 0.8342, 0.6994, 0.788], ["Ta", 0.4767, 0.4468, 0.8192], ["O", 0.6691, 0.6549, 0.9026], ["O", 0.9897, 0.0084, 0.6668], ["Sc", 0.6714, 0.6059, 0.7493], ["O", 0.1629, 0.1882, 0.9104], ["O", 0.4958, 0.514, 0.6671], ["Sc", 0.0565, 0.1195, 0.764], ["O", 0.9898, 0.9865, 0.7216], ["N", 0.0096, 0.3434, 0.9059], ["O", 0.3425, 0.6888, 0.6684], ["N", 0.4757, 0.3009, 0.9076], ["O", 0.6824, 0.1819, 0.911], ["N", 0.3526, 0.1857, 0.9607], ["Ta", 0.3465, 0.8744, 0.6965], ["O", 0.8003, 0.268, 0.8473], ["O", 0.3685, 0.705, 0.8567], ["O", 0.8365, 0.1451, 0.6677]]}, "definitions": "The barrier for holes is the channel's valence edge less the insulator's, and that for electrons is the insulator's conduction edge less the channel's. By our own rule, the glass's valence edge passes over one filled level for every 20 anions, which in oxides usually puts it 0.2 to 0.7 eV under the highest, and with nitrogen can put it further. Its conduction edge passes over up to as many empty levels that are spread over fewer than ten atoms.", "run_times": ["r²SCAN and HSE06 on the channel's crystal (8 atoms): 8 s on 16 vCPUs (Intel Xeon).", "melt, quench and vibrations of the glass with PET-MAD, 6 runs (99 atoms): 1,818 to 2,136 s each on 4 vCPUs (AMD EPYC).", "r²SCAN relaxation of the glass in the DFT code, 6 runs (99 atoms): 211 to 496 s each on 16 vCPUs (Intel Xeon).", "levels of the glass in the DFT code, once with HSE06 and twice with dielectric-dependent PBE0, 6 runs (99 atoms): 332 to 553 s each on 16 vCPUs (Intel Xeon).", "melt and quench of the insulator on the channel with PET-MAD, 10 runs (278 atoms): 973 to 2,416 s each on 16 vCPUs (AMD EPYC, Intel Xeon).", "r²SCAN relaxation of the stack in the DFT code, 10 runs (374 atoms): 226 to 627 s each on 16 vCPUs (Intel Xeon)."]}